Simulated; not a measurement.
{"formula": "In5Bi", "space_group": "Cmmm", "property": "relaxed structure and formation energy", "method": {"name": "r²SCAN", "program": "dft", "known_error": "On alloys and other crystals with few anions or none in our tests, it missed measured formation enthalpies by 0.05 eV per atom and volumes by 1.5% on average. Its competing phases and elements may have used any of our builds. Put on one zero, their energies agreed within 0.13 meV per atom in nine of ten, but about one magnetic run in fifty ended in another state."}, "notes": ["A learned potential took the relaxation's first steps, and DFT finished it. No distortion of lower symmetry was looked for, except any that an order of spins or orbitals brings, so the crystal may be unstable against one.", "The hull is built from a list of measured and predicted phases of these elements, in the same method. Most of those were relaxed by a learned potential and then loosely by DFT, which in a few left the potential's cell as it was.", "Without spin–orbit coupling, which lowers free atoms of Tl, Pb, Bi and Po, the cohesive energy is too high.", "The states at the Fermi level are averaged over about 0.1 eV.", "A label such as In1 counts that element's sites, in the structure's order.", "Our list of phases has no other structure of this formula, so none was compared."], "structure": {"cell": {"a": 4.95, "b": 13.186, "c": 5.102}, "sites": [["In", "2a", 0, 0, 0], ["In", "4i", 0, 0.3311, 0], ["In", "4j", 0, 0.1676, 0.5], ["Bi", "2c", 0.5, 0, 0.5]], "relaxed_in": "r²SCAN", "before_relaxation": {"source": "a calculated one from the Alexandria database", "space_group": "Cmmm", "cell": {"a": 5.079, "b": 13.093, "c": 5.133}, "sites": [["In", "2a", 0, 0, 0], ["In", "4i", 0, 0.3306, 0], ["In", "4j", 0, 0.1671, 0.5], ["Bi", "2c", 0.5, 0, 0.5]]}}, "values": {"formation_energy_eV_per_atom": 0.03, "energy_above_hull_meV_per_atom": 72, "cohesive_energy_eV_per_atom": 2.35, "band_gap_eV": 0.0, "states_at_fermi_level_per_eV_per_atom": 0.43, "unenhanced_sommerfeld_coefficient_mJ_per_K2_per_mol_of_atoms": 1.01, "density_g_per_cm3": 7.81, "volume_Å3_per_atom": 27.75, "magnetic_order": "none", "formation_energy_with_spin_orbit_eV_per_atom": 0.03, "band_gap_with_spin_orbit_eV": 0.0, "states_at_fermi_level_with_spin_orbit_per_eV_per_atom": 0.43, "dimensions_of_bonding": 3, "is_polar": false, "nearest_neighbours_Å": {"In–In": 3.27, "In–Bi": 3.32}, "neighbours": {"In1": "8 In (4 at 3.33 and 4 at 3.38 Å) and 4 Bi at 3.55 Å [cuboctahedron]", "In2": "10 In at 3.27 to 3.55 Å and 2 Bi at 3.39 Å [cuboctahedron]", "In3": "10 In at 3.29 to 3.55 Å and 2 Bi at 3.32 Å [cuboctahedron]", "Bi": "12 In (4 at 3.32, 4 at 3.39 and 4 at 3.55 Å) [cuboctahedron]"}, "lowest_mixture_of_other_formulas": [{"formula": "In", "space_group": "Cmce", "share_of_atoms": 0.667, "formation_energy_eV_per_atom": -0.019, "lies_below_the_elements_reference": true, "structure_is_by_analogy": true}, {"formula": "InBi", "space_group": "F-43m", "share_of_atoms": 0.333, "formation_energy_eV_per_atom": -0.087, "structure_is_from": "the Materials Project"}], "energy_above_that_mixture_meV_per_atom": 72}, "notes_on_the_results": {"notes": ["The values with spin–orbit coupling rest on a further run, with no atom moved. All the others leave it out. The coupling's change in the states at the Fermi level is only rough, above all near a band's edge, since its tetrahedra aren't corrected for the bands' curvature.", "The formation energy is relative to tetragonal In and rhombohedral Bi.", "The InBi in the mixture lies 63 meV per atom below a measured form, which is in space group P4/nmm (COD 9008957).", "No moments survive from a start with parallel spins."]}, "run_times": {"relaxation_and_ground_state": ["The learned potential PET-MAD, first guess at the structure, which DFT may not use (6 atoms): 13 s on 4 vCPUs (AMD EPYC).", "r²SCAN single point, 3 runs (6 atoms): from 5 s (75 k-points, spin-polarised) to 11 s (200 k-points, spin-polarised, light settings) on 4 vCPUs (AMD EPYC), summing to 22 s.", "r²SCAN relaxation (6 atoms, 240 k-points, 7 steps): 16 s on 4 vCPUs (AMD EPYC).", "r²SCAN relaxation (6 atoms, 560 k-points, 9 steps): 18 s on 16 vCPUs (AMD EPYC).", "r²SCAN single point with band energies (6 atoms, 270 k-points, bands at 238 k-points): 8 s on 16 vCPUs (AMD EPYC).", "r²SCAN single point with density of states (6 atoms, 144 k-points, 1,152-point k-mesh for the density of states): 14 s on 4 vCPUs (AMD EPYC).", "r²SCAN+SOC single point with density of states (6 atoms, 144 k-points, 1,152-point k-mesh for the density of states): 23 s on 16 vCPUs (AMD EPYC).", "Together these used 17 vCPU-minutes."]}}